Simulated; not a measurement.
{"formula": "Sb11S18", "space_group": "P1", "property": "Bader charges", "method": {"name": "r²SCAN+rVV10, with Bader's analysis of the density", "program": "our DFT code", "known_error": "In our tests on over 100 crystals, our DFT code's and VASP's mean charges of an element differed by 0.01 e in the median, and by about 0.3 e at most, in perchlorates, where our DFT code's match a calculation with all the electrons."}, "notes": ["Sites are numbered by element in the order of the structure's list, and are given only where an element's atoms differ by 0.05 e or more.", "A Bader charge is not an oxidation state: in a salt it's usually smaller, and in an alloy it also counts how the atoms share the space.", "Our own script averages the atoms' charges, and gives any maximum of the density on a bond between two like atoms of a non-metal or metalloid to those atoms.", "Electrons between the atoms, as in an electride, count as an atom's unless the density has a maximum there.", "The values leave out spin–orbit coupling."], "caution": "The crystal's structure or ground state is in some doubt; see the notes after the results.", "structure": {"cell": {"a": 6.642, "b": 7.938, "c": 15.175, "alpha": 75.82, "beta": 80.99, "gamma": 72.3}, "sites": [["Sb", "1a", 0, 0, 0], ["Sb", "1a", 0.0157, 0.518, -0.0094], ["Sb", "1a", 0.2583, 0.2146, 0.4575], ["Sb", "1a", 0.2157, 0.7349, 0.4502], ["Sb", "1a", 0.3163, 0.3892, 0.6568], ["Sb", "1a", 0.246, 0.9301, 0.688], ["Sb", "1a", 0.4369, 0.5812, 0.1463], ["Sb", "1a", 0.4436, 0.1043, 0.1249], ["Sb", "1a", 0.6301, 0.4163, 0.868], ["Sb", "1a", 0.8664, 0.1627, 0.2769], ["Sb", "1a", 0.8791, 0.6877, 0.2615], ["S", "1a", 0.04, 0.2455, 0.6084], ["S", "1a", 0.1744, 0.4006, 0.1947], ["S", "1a", 0.1759, 0.8568, 0.2107], ["S", "1a", 0.262, 0.717, 0.9505], ["S", "1a", 0.2864, 0.2264, 0.9646], ["S", "1a", 0.5019, 0.3851, 0.5109], ["S", "1a", 0.4652, 0.9093, 0.5419], ["S", "1a", 0.4452, 0.0974, 0.752], ["S", "1a", 0.556, 0.5318, 0.7053], ["S", "1a", 0.5953, 0.4648, 0.3002], ["S", "1a", 0.6, 0.9885, 0.3005], ["S", "1a", 0.7037, 0.8337, 0.0649], ["S", "1a", 0.7087, 0.2893, 0.0777], ["S", "1a", 0.8984, 0.5922, 0.8351], ["S", "1a", 0.8748, 0.1189, 0.848], ["S", "1a", 0.9403, 0.0603, 0.4413], ["S", "1a", 0.9467, 0.5847, 0.424], ["S", "1a", 1.0464, 0.6809, 0.6116]], "relaxed_in": "r²SCAN+rVV10", "starting_structure": "a calculated one from the Materials Project"}, "values": {"mean_charges_e": {"Sb": 1.3, "S": -0.8}, "charges_of_unlike_sites_e": {"Sb1": 1.26, "Sb2": 1.25, "Sb3": 1.28, "Sb4": 1.27, "Sb5": 1.63, "Sb6": 1.26, "Sb7": 1.27, "Sb8": 1.29, "Sb9": 1.27, "Sb10": 1.26, "Sb11": 1.28, "S1": -0.74, "S2": -0.89, "S3": -0.9, "S4": -0.82, "S5": -0.79, "S6": -0.75, "S7": -0.79, "S8": -0.67, "S9": -0.76, "S10": -0.8, "S11": -0.82, "S12": -0.87, "S13": -0.9, "S14": -0.79, "S15": -0.78, "S16": -0.79, "S17": -0.8, "S18": -0.67}, "mean_basin_volumes_Å3": {"Sb": 21.2, "S": 27.8}}, "ground_state": {"method": "r²SCAN+rVV10", "program": "our DFT code", "energy_above_hull_meV_per_atom": 84, "magnetic_order": "none"}, "notes_on_the_results": {"notes": ["The remaining notes are on the crystal's structure and ground state.", "The crystal's relaxation moved far from the starting structure.", "The ground state's Fermi level lies about 0.8 eV below a gap of about 0.5 eV, with 3 holes between them for every 29 atoms."]}, "run_times": {"this_property": ["Our DFT code, r²SCAN+rVV10 single point with Bader charges (29 atoms, 144 k-points): 1.9 min on 16 vCPUs (AMD EPYC)."]}}